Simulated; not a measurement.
{"formula": "KNaPaCl6", "space_group": "P-31c", "property": "effective masses", "method": {"name": "r²SCAN+rVV10 without spin–orbit coupling or phonons, as the bare bands' conductivity masses, averaged over each edge's carriers at 300 K", "program": "The DFT code and BoltzTraP2 26.3.1"}, "notes": ["A carrier's mass is the harmonic mean over directions.", "The distance to the next band is the least at one k-point, among the states within 0.1 eV of the edge.", "A density-of-states mass is that of one band with both spins which would hold as many carriers.", "The moments are held in their order, which a real crystal may have lost at 300 K. Another order, even of nearly the same energy, can halve or double a heavy mass.", "Values are capped at 50 mₑ. A heavier mass is only rough, and the interpolation's noise can make it far too light.", "In reality an actinide's 5f bands are much changed by spin–orbit coupling and by correlation, which are left out, so the figures for any edge that is made of them are only a rough guide.", "The remaining notes are on the crystal's structure and ground state.", "Few compounds of Pa have been made, so a missing competing phase is likelier than usual.", "A partly filled 5f shell has several states in r²SCAN, and a calculation can end in one that is up to 0.1 eV per atom above the lowest, with another gap and another ranking of the magnetic orders.", "r²SCAN puts the filled 5f levels of protactinium too high and the empty ones too low, so the real gap may be much wider than r²SCAN's, as it was by 1.5 to 2 eV in our tests of three dioxides.", "With spin–orbit coupling a gap in r²SCAN+rVV10 is usually too narrow, so it needn't be nearer the real one than the gap without.", "r²SCAN+rVV10 can choose the wrong magnetic order, or give one to a crystal that really has none."], "caution": "Some of these results are doubtful; see the notes after them.", "values": {"electron_mass_mₑ": "over 50", "electron_masses_by_direction_mₑ": {"in the ab plane": "over 50", "along c": "over 50"}, "electron_density_of_states_mass_mₑ": 31, "effective_density_of_conduction_states_at_300_K_per_cm3": 4.4e+21, "conduction_bottom_at": "M", "distance_to_the_next_conduction_band_of_its_spin_eV": 0.0, "distance_to_the_conduction_bottom_of_the_other_spin_eV": 0.33, "hole_mass_mₑ": "over 50", "hole_masses_by_direction_mₑ": {"in the ab plane": "over 50", "along c": "over 50"}, "hole_density_of_states_mass_mₑ": 26, "effective_density_of_valence_states_at_300_K_per_cm3": 3.2e+21, "valence_top_at": "Γ", "distance_to_the_next_valence_band_of_its_spin_eV": 0.0, "distance_to_the_valence_top_of_the_other_spin_eV": "over 3"}, "structure": {"cell": {"a": 7.067, "c": 12.899}, "sites": [["K", "2b", 0, 0, 0], ["Na", "2c", "1/3", "2/3", 0.25], ["Pa", "2d", "2/3", "1/3", 0.25], ["Cl", "12i", 0.0134, 0.3703, 0.6329]], "relaxed_in": "r²SCAN+rVV10", "starting_structure": "a calculated one from the Alexandria database"}, "ground_state": {"method": "r²SCAN+rVV10", "program": "dft", "energy_above_hull_meV_per_atom": 6, "magnetic_order": "ferromagnetic", "kind_of_order_is_decided_in_this_method": false}, "notes_on_the_results": {"notes": ["Electrons, whose edge lies at M: 170 mₑ in the ab plane and 210 along c, with a harmonic mean of 180. Their density-of-states mass, that of one band with both spins which would hold as many carriers as all their valleys do, is 31.1 mₑ. At the edge's own wavevector, the next band of its spin lies 0.01 eV higher. Among the states within 0.1 eV of the edge, that vertical distance falls to zero. The other spin's edge lies about 0.33 eV higher.", "The valence band comes within 0.02 eV of its top at M too.", "Holes, whose edge lies at Γ: 25000 mₑ in the ab plane and 21000 along c, with a harmonic mean of 24000. Their band comes within 0.02 eV of that edge at M, where the gap counts as direct. Their density-of-states mass, that of one band with both spins which would hold as many carriers as all their valleys do, is 25.5 mₑ. Two bands of one spin meet at the edge, to within 5 meV. The other spin's edge lies about 3.21 eV lower.", "The gap of these bands, 1.37 eV, is well under HSE06's, 3.48, so their edges may be other states than the real ones, or have other shapes.", "The interpolation failed our checks on a uniform k-mesh of 144 points, so these masses are from one of 1,008, with any finer points near the band edges.", "The remaining notes are on the crystal's structure and ground state.", "The ground state's moments on protactinium are the spins alone, without the orbital moments that spin–orbit coupling brings. The real moments on protactinium, and their order, may be quite different, or they may vanish.", "The magnetic order is undecided, since the lowest states are too close to rank with confidence. The spins lie 7.1 Å or more apart and hardly couple, so they would be paramagnetic at all but the lowest temperatures."], "on_the_method": {"known_error": "We have no test on magnets or on bands as narrow as its electrons' and holes', whose masses depend strongly on the functional, and whose real carriers often hop as small polarons."}}, "run_times": {"this_property": ["r²SCAN+rVV10 single point with band energies, 15 runs (18 atoms, 75 k-points, spin-polarised): from 13 s (bands at 40 k-points) to 2.7 min (bands at 320 k-points) on 16 vCPUs, summing to 15 min.", "BoltzTraP2, band interpolation and Boltzmann transport, 3 runs (18 atoms, 20 bands): from 4 s (44 irreducible k-points) to 6 s (139 irreducible k-points) on 4 vCPUs (AMD EPYC), summing to 16 s.", "Together these used 4.0 vCPU-hours."]}}